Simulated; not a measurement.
{"formula": "Ca4PtGa3", "space_group": "Pmm2", "property": "electron–phonon coupling and superconductivity", "method": {"name": "Harmonic phonons and their coupling to the electrons by linear response in PBEsol, with spin–orbit coupling, and then the isotropic Eliashberg equations, with an assumed μ* of 0.13, the conventional value (arXiv:cond-mat/9604124), which we take at the phonons' root mean square energy", "program": "dft", "known_error": "In our tests on 11 heavy superconductors it gave 0.4 to 3.4 times the measured transition temperatures, and typically 0.8 times."}, "notes": ["The mesh of phonons stands for a supercell 11 Å wide. The electrons' smearing of 0.4 eV, with which the phonons were calculated, can hide a weak charge-density wave. For the sums over the Fermi surface, the phonons and their coupling were interpolated onto a much denser mesh.", "A transition temperature of zero means that none was found down to 0.1 K.", "Our own script gets the gap at 0 K, which is Δ and not 2Δ, from the isotropic transition by Mitrović's fit, the coherence length from that gap, and the penetration depth from λ and the plasma energy, as means over directions for a crystal without defects.", "It's in PBEsol since we don't run r²SCAN's linear response with spin–orbit coupling."], "caution": "Some of these results are doubtful; see the notes after them.", "structure": {"cell": {"a": 4.233, "b": 4.323, "c": 11.084}, "sites": [["Ca", "1a", 0, 0, 0], ["Ca", "1b", 0, 0.5, 0.2962], ["Ca", "1c", 0.5, 0, 0.5157], ["Ca", "1d", 0.5, 0.5, 0.7954], ["Pt", "1a", 0, 0, 0.7099], ["Ga", "1b", 0, 0.5, 0.5946], ["Ga", "1c", 0.5, 0, 0.22], ["Ga", "1d", 0.5, 0.5, 0.0835]], "relaxed_in": "r²SCAN", "starting_structure": "a calculated one from the Alexandria database"}, "values": {"electron_phonon_coupling_lambda": 0.4, "lambda_by_the_element_that_moves": {"Ca": 0.14, "Pt": 0.08, "Ga": 0.18}, "three_lowest_branches_share_of_lambda_percent": 34, "most_strongly_coupled_share_of_the_zone_that_gives_half_of_lambda_percent": 43, "superconducting_temperature_K": 0.18, "superconducting_temperature_at_other_mu_star_K": {"0.10": 0.44, "0.16": 0}, "superconducting_temperature_anisotropic_K": 0.46, "superconducting_temperature_by_mcmillans_formula_K": 0.22, "superconducting_temperature_by_allen_and_dynes_formula_K": 0.23, "superconducting_gap_meV": 0.028, "london_penetration_depth_nm": 69, "coherence_length_nm": 2200, "sommerfeld_coefficient_with_phonon_enhancement_mJ_per_K2_per_mol_of_formula_units": 17, "states_of_both_spins_at_fermi_level_per_eV_per_atom": 0.64, "plasma_energy_eV": 3.4, "root_mean_square_fermi_speed_1e6_m_per_s": 0.41, "coupling_weighted_logarithmic_mean_phonon_energy_meV": 10, "coupling_weighted_root_mean_square_phonon_energy_meV": 14, "lambda_times_mean_square_phonon_energy_meV2": 74, "phonon_energy_below_which_half_of_lambda_lies_meV": 10, "highest_phonon_energy_meV": 28}, "ground_state": {"method": "r²SCAN", "program": "dft", "energy_above_hull_meV_per_atom": 27, "magnetic_order": "none"}, "notes_on_the_results": {"notes": ["The values aren't for the structure given, but for the one to which it relaxes again in PBEsol without spin–orbit coupling, where its volume is 3.1% smaller and its cell's proportions change by 3%.", "The density of states is averaged over much less than 0.1 eV, and a mean over that range differs from it.", "The anisotropic transition temperature is from equations that let the gap vary over the Fermi surface, and follow the density of states away from the Fermi level. At a quarter of that temperature, the middle 90% of the states at the Fermi level have gaps of 0.021 to 0.099 meV, a spread of 183% of their mean. With a transition under 1 K, that spread is unsure, and isn't among the values.", "With an eighth of the points on the mesh for the Fermi surface, λ comes out within 1%, and the transition within 0.1 K. The full mesh's density of states is within 3% of the converged one. The phonons' own mesh wasn't refined. The phonons were calculated directly at none of the wavevectors that would double the primitive cell, so an instability there could be missed."]}, "run_times": {"this_property": ["PBEsol single point, 2 runs (8 atoms): 9 s (50 k-points) and 44 s (432 k-points) on 4 vCPUs (Intel Xeon).", "PBEsol relaxation (8 atoms, 196 k-points, 6 steps): 51 s on 4 vCPUs (Intel Xeon).", "PBEsol+SOC DFPT electron–phonon coupling with its ground state, Boltzmann resistivity and Eliashberg equations (8 atoms, 243 k-points, 9-point q-mesh, 4,608-point fine k- and q-mesh): 58 min on 60 vCPUs (Intel Xeon).", "Together these used 58 vCPU-hours."]}}